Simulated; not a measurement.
{"formula": "CuGaS2", "space_group": "I-42d", "property": "point defect", "of": {"defect": "Tm on Cu's site"}, "method": {"name": "r²SCAN supercell at one k-point, searched from several starting structures in PBEsol, corrected for its size, and set against HSE06's band edges, with the 4f electrons of Tm held in the core, as many as Tm³⁺ has", "program": "VASP 6.6.1, with our DFT code for the band edges and the permittivity, and pydefect 0.10.1 for the correction", "known_error": "This sort of defect wasn't checked systematically, but donors' levels deeper than 0.1 eV were 0.4 eV from measured ones on average, and anion vacancies' 0.6 eV; any level at which the 4f shell of Tm gains or loses an electron is missing, and so is any charge that needs one; formation energies were 0.5 eV off for Schottky and Frenkel pairs, nearly all in halides, and a like calculation of neutral oxygen vacancies was 0.8 eV off."}, "notes": ["Charges from +2 to 0 were calculated, in a supercell of 48 atoms whose images lie 9.9 Å apart. There, at one mean-value k-point, away from Γ, VASP relaxed nine defect structures with PBEsol, and then, with r²SCAN, the best at each charge that the defect held. A relaxation stops, often at its first step in the second functional, once it is predicted to gain under 4 meV more in the first or 8 meV in the second, and that gain is counted. One that runs out of steps may have up to 50 meV left. The size correction (after Kumagai and Oba) uses a static permittivity of 9.5 to 10.2 by axis.", "Only the nearest neighbours are listed, so longer bonds may be left out.", "The remaining notes are on the crystal's structure and ground state.", "r²SCAN puts Cu's and Ag's filled d levels too high, so such a compound's gap is typically 0.6 to 1.1 eV too narrow, and can close."], "caution": "Some of these results are doubtful; see the notes after them.", "structure": {"cell": {"a": 5.319, "c": 10.511}, "sites": [["Cu", "4a", 0, 0, 0], ["Ga", "4b", 0, 0, 0.5], ["S", "8d", 0.25, 0.25, 0.125]], "relaxed_in": "r²SCAN", "starting_structure": "a measured one from the Crystallography Open Database"}, "values": {"host_band_gap_eV": 2.15, "stable_charges": [2, 0], "further_charges_may_be_stable": true, "transition_levels": [{"charges": "+2/0", "above_valence_band_eV": 1.57, "below_conduction_band_eV": 0.58}], "formation_energy_with_fermi_level_at_valence_band_top_eV": {"+2": 0.58, "+1": 2.3, "0": 3.71}, "formation_energy_with_fermi_level_in_mid_gap_eV": 2.73, "growth_for_these_energies": {"favours_the_defect": "most", "chemical_potentials_from_elements_at_0_K_eV": {"Tm": -4.13, "Cu": -0.04}, "in_equilibrium_with": ["solid Cu₃Ga from the Materials Project", "solid GaS from the Materials Project", "solid Tm₂S₃ from the Materials Project"]}, "capture_of_a_carrier": {"charge_before": 0, "captures": "hole", "zero_phonon_line_eV": 1.42, "relaxation_energy_eV": 0.56, "mean_phonon_energy_meV": 24, "huang_rhys_factor": 23.7, "classical_barrier_to_nonradiative_capture_eV": 0.33, "emission_peak_if_radiative_eV": 0.86, "emission_width_at_300_K_eV": 0.41}}, "ground_state": {"method": "r²SCAN", "program": "our DFT code", "energy_above_hull_meV_per_atom": 0, "magnetic_order": "none"}, "notes_on_the_results": {"notes": ["Aligned by the mean electrostatic potential, HSE06's valence-band top lies 0.71 eV below r²SCAN's, and its conduction-band bottom 0.18 eV above r²SCAN's, whose gap is 1.25 eV with the supercell's settings. Unless it is said below, a deep level stays put while those edges move, so its depth changes by that edge's shift.", "The level (+2/0) takes more than one electron at once (negative U), and there the charge +1 lies 0.15 eV higher.", "At a charge of +2, it has 4 S at 2.52 Å, where Cu had 4 S at 2.29 Å. At a charge of 0, it has 4 S at 2.48 to 2.72 Å and 1 Ga at 2.81 Å, where Cu had 4 S at 2.29 Å, and lies 0.5 Å off the site.", "At a charge of 0 the defect can capture a hole from the valence-band top, which frees 1.42 eV. The atoms then move, by 4.4 amu^½ Å in mass-weighted distance, and give 0.56 eV to phonons, so the emission peaks at 0.86 eV. Of that relaxation, 0.04 eV is the correction for the cell's size, mostly for the ions' polarisation beyond it. The motion and its forces are only those within the cell. By the forces that set off that motion, the phonons' mean energy is 24 meV, and so the Huang–Rhys factor is 24. That makes the band 0.27 eV wide at half its height in the cold, and 0.41 eV at 300 K. The two states' parabolas cross 0.33 eV up, which is the classical barrier to capture without light. Any error in HSE06's gap passes into these energies. This capture is at the level (+1/0), 1.42 eV above the valence-band top and 0.73 eV below the conduction-band bottom. That isn't among the levels above, since the state at a charge of +1 misses being stable by 0.15 eV where it comes nearest. In that state, with one unpaired electron and 71% of the atoms' spin on one Tm, one Ga and two S, it has 4 S at 2.50 to 2.69 Å, where Cu had 4 S at 2.29 Å, and lies 0.4 Å off the site. Stiff modes rule the phonons' mean energy, so the Huang–Rhys factor is a lower bound. This isn't the light of a transition within Tm's own d or f shells, which wasn't calculated. In our tests in GaN, this method's emission peaks were 0.15 to 0.9 eV too low.", "The 4f electrons of Tm are held in the core, so any band edge, level or trapping that they would bring is left out. No run was made at a negative charge, since the search stops where PBEsol shows no level of the defect's own for more electrons, so such a state isn't ruled out.", "These further numbers aren't settled. At a charge of +1 the search for a trapped electron found one that is bound by 0.46 eV, but only 20% of it lies on its leading atom. The distortion that traps the electron costs 1.06 eV, so that its light would peak at 0.63 eV."]}, "run_times": {"this_property": ["Our DFT code, r²SCAN single point (8 atoms, 75 k-points): 6 s on 4 vCPUs (AMD EPYC).", "Our DFT code, HSE06 single point (8 atoms, 5×5×5 k-mesh): 29 s on 16 vCPUs (AMD EPYC).", "Our DFT code, r²SCAN single point with band energies (8 atoms, 147 k-points, bands at 4 k-points): 5 s on 4 vCPUs (AMD EPYC).", "Our DFT code, r²SCAN DFPT Γ-point phonons, permittivity and Born charges with their ground state (8 atoms, 147 k-points, 147-point k-mesh for the density and further k-points of its own for the field's response): 31 s on 16 vCPUs (AMD EPYC).", "pydefect, finite-size charge corrections, 15 runs: 2 to 4 s each on 4 vCPUs, summing to 37 s.", "Its runs, timed or not, include those on the perfect crystal, and any on an element, but not those behind its hull of competing phases."]}}